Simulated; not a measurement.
{"formula": "ReB2", "space_group": "P6_3/mmc", "property": "a first look at the mean thermal expansion and, from orthorhombic up, each axis's", "method": {"name": "quasi-harmonic phonons in a learned potential, starting from the crystal as relaxed in r²SCAN", "program": "the learned potential PET-MAD", "settings": {"potential": "PET-MAD"}, "run_in": "PET-MAD", "by_quantity": ["bulk modulus: PET-MAD, Reuss's bound at 300 K, on a structure that the potential relaxed and DFT didn't", "Grüneisen parameter: PET-MAD, quasi-harmonic to first order, on a structure that the potential relaxed and DFT didn't, at 300 K", "heat capacity: PET-MAD, quasi-harmonic to first order, at constant pressure, on a structure that the potential relaxed and DFT didn't, at 300 K", "linear thermal expansion: PET-MAD, quasi-harmonic to first order, on a structure that the potential relaxed and DFT didn't, at 300 K; a mean over directions", "mean linear thermal expansion: PET-MAD, quasi-harmonic to first order, on a structure that the potential relaxed and DFT didn't; a mean over directions"], "in_general": "The potential, not DFT, relaxes the crystal, whose phonons are calculated with it pulled and pushed. Grüneisen's relation gives the expansion, at the volume of 0 K. A potential's phonons can change erratically with strain. Which axis expands most is often wrong. The potential gives the forces and stresses. Our own scripts relax the crystal and take its compliance and force constants by finite differences, phonopy interpolates those, and the scripts sum over the modes.", "caveats": ["This first-order formula was chosen here over the full quasi-harmonic one because it matched measured expansions better, and this crystal may have been among those compared."]}, "notes": ["Thermal expansion, quasi-harmonic to first order, in the learned potential PET-MAD, which learned r²SCAN. The potential itself relaxed the crystal, to 9.10 Å³ per atom, and every value here is for that structure, which DFT didn't relax. The phonons are on a dense mesh, with the crystal pulled and pushed a little. The axes are those of its cell in P6_3/mmc, with a = 2.90 and c = 7.49 Å. The values along them are very unsure: the length of our pulls alone can part two equivalent directions by 10 × 10⁻⁶/K, as it did when hcp Zr was treated as orthorhombic. It leaves out electrons, spins, defects, melting and other changes of phase, and any anharmonicity beyond the modes' shift with strain."], "structure": {"cell": {"a": 2.903, "c": 7.461}, "sites": [["Re", "2c", "1/3", "2/3", 0.25], ["B", "4f", "1/3", "2/3", 0.5481]], "relaxed_in": "r²SCAN", "starting_structure": "a measured one from the Crystallography Open Database"}, "values": {"mean_linear_thermal_expansion_at_300_K_by_a_learned_potential_in_10⁻⁶/K": 4.6, "mean_linear_thermal_expansion_from_300_to_1000_K_by_a_learned_potential_in_10⁻⁶/K": 6.1, "mean_Grüneisen_parameter_at_300_K_by_a_learned_potential": 1.18, "thermal_pressure_coefficient_at_300_K_by_a_learned_potential_in_MPa/K": 3.5, "Reuss_bulk_modulus_at_300_K_by_a_learned_potential_in_GPa": "254.5 (and 257.4 at 0 K without vibrations)", "heat_capacity_at_constant_pressure_at_300_K_by_a_learned_potential_in_J/(K·mol_of_atoms)": 16.5, "thermal_expansion_along_a_at_300_K_by_a_learned_potential_in_10⁻⁶/K": 5.2, "thermal_expansion_along_b_at_300_K_by_a_learned_potential_in_10⁻⁶/K": 5.2, "thermal_expansion_along_c_at_300_K_by_a_learned_potential_in_10⁻⁶/K": 3.4}, "notes_on_the_results": {"notes": ["At 300 K the mean linear coefficient is 4.6 × 10⁻⁶/K: 5.2 across c and 3.4 along c. The mean coefficient is 1.5 at 100 K, 3.2 at 200 K, 5.4 at 400 K, 5.9 at 500 K, 6.4 at 700 K, 6.7 at 1000 K and 6.9 at 1300 K, and averages 6.1 from 300 to 1000 K. The modes and the stiffness are kept as at 0 K, so a real crystal's coefficient usually rises further when hot.", "At 300 K the coefficient is the mean Grüneisen parameter, 1.18, times the heat capacity, 2.97 J/(K cm³), over three times the bulk modulus, 255.2 GPa by Reuss's bound, all at the volume that zero-point motion gives at 0 K. The first two multiply to the thermal pressure coefficient, by which the pressure rises at fixed volume: 3.50 MPa/K.", "The lowest third of the modes, at 171 cm⁻¹ on average and with 98% of their kinetic energy on Re, have a Grüneisen parameter of 1.23, and add 2.3 × 10⁻⁶/K to the mean coefficient. For the middle third (540 cm⁻¹, 98% on B) those are 0.91 and 1.1, and for the highest (685 cm⁻¹, 100% on B) 1.43 and 1.2.", "If the cell were held, the thermal pressure would grow by 3.39 across c and 3.93 along c, in MPa/K. The compliances that turn that into strain, at the volume of 0 K, are S₁₁ + S₁₂ = 1.72, S₁₃ = −0.17 and S₃₃ = 1.15 per TPa.", "Zero-point motion changes the static crystal's volume by +0.72%, and warming to 300 K by a further +0.21%. That takes the bulk modulus from the static crystal's 257.4 GPa to 254.5. The heat capacity at 300 K is 16.4 J/(K·mol of atoms) at constant volume, and 16.5 at constant pressure."], "on_the_method": {"caveats": ["The phonons are on a dense mesh, with the crystal pulled and pushed a little. The axes are those of its cell in P6_3/mmc, with a = 2.90 and c = 7.49 Å. The values along them are very unsure: the length of our pulls alone can part two equivalent directions by 10 × 10⁻⁶/K, as it did when hcp Zr was treated as orthorhombic. It leaves out electrons, spins, defects, melting and other changes of phase, and any anharmonicity beyond the modes' shift with strain."]}}, "run_times": {"this_calculation": ["The learned potential PET-MAD, relaxation (6 atoms): 10 s on 4 vCPUs (AMD EPYC).", "The learned potential PET-MAD, relaxation, and quasi-harmonic phonons in supercells (6-atom unit cell): 2.2 min on 4 vCPUs (AMD EPYC).", "Together these used 9.4 vCPU-minutes."]}}